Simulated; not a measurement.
{"formula": "Ca3SbP", "space_group": "C2/m", "property": "Bader charges", "method": {"name": "r²SCAN+rVV10, with Bader's analysis of the density", "program": "our DFT code", "known_error": "In our tests on over 100 crystals, our DFT code's and VASP's mean charges of an element differed by 0.01 e in the median, and by about 0.3 e at most, in perchlorates, where our DFT code's match a calculation with all the electrons."}, "notes": ["A Bader charge is not an oxidation state: in a salt it's usually smaller, and in an alloy it also counts how the atoms share the space.", "Our own script averages the atoms' charges, and gives any maximum of the density on a bond between two like atoms of a non-metal or metalloid to those atoms.", "The values leave out spin–orbit coupling.", "The remaining notes are on the crystal's structure and ground state.", "Without spin–orbit coupling, a narrow gap in r²SCAN+rVV10 of a compound of Sb, Te, Hg or Tl can be too wide as well as too narrow."], "caution": "The crystal's structure or ground state is in some doubt; see the notes after the results.", "structure": {"cell": {"a": 8.537, "b": 14.49, "c": 5.125, "beta": 106.05}, "sites": [["Ca", "4g", 0, 0.1284, 0], ["Ca", "8j", 0.1695, 0.3708, 0.3559], ["Sb", "4i", 0.3042, 0, 0.1389], ["P", "4h", 0, 0.2153, 0.5]], "relaxed_in": "r²SCAN+rVV10", "starting_structure": "a calculated one from the Alexandria database"}, "values": {"mean_charges_e": {"Ca": 1.4, "Sb": -2.08, "P": -2.13}, "mean_basin_volumes_Å3": {"Ca": 16.1, "Sb": 55.5, "P": 48.4}}, "ground_state": {"method": "r²SCAN+rVV10", "program": "our DFT code", "energy_above_hull_meV_per_atom": 57, "magnetic_order": "none"}, "notes_on_the_results": {"notes": ["The remaining notes are on the crystal's structure and ground state.", "The crystal lies 57 meV per atom above another structure of this formula, one from Alexandria in space group Pnma."]}, "run_times": {"this_property": ["Our DFT code, r²SCAN+rVV10 single point with Bader charges (10 atoms, 160 k-points): 15 s on 16 vCPUs (Intel Xeon)."]}}